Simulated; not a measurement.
{"formula": "La3ScIr8", "space_group": "R3m", "property": "orbital make-up of the electronic states", "method": {"name": "r²SCAN, with Löwdin's projections of the states", "program": "our DFT code", "known_error": "In our tests on 61 crystals, our DFT code and VASP agreed within 0.05 eV on a centre and 1 point on a share nine times in ten, but another choice of orbitals often changes a share by 10 to 60% of itself, and typically moves a centre by 0.1 eV, or by 0.3 for an early metal's d and 0.7 for a metal's p."}, "notes": ["Our DFT code projects the states on free atoms' orbitals, made orthogonal by Löwdin's method, and our own script averages over energy, so counts and shares are approximate.", "A shell's centre is the mean energy of the middle 80% of its filled states, over all its element's atoms, and its marks are the means around their 10% and 90% points. Its count includes its share of the bonds, so a formally empty shell has one too.", "Energies are from the Fermi level, and states are counted down to −12 eV, or −17 for La 5d and Sc 3d. A shell may have gaps between its marks, so its centre is a mean and needn't be a level. Weight in a distant band can pull a mark far out, and the centre too.", "Densities of states are of both spins, and are converged to about 5%, except beside narrow peaks and in dips. Those at the Fermi level are averaged over about 0.1 eV, so beside a steep edge they take in its tail.", "The rest of the states lies in shells that aren't named, such as most elements' outer s, or in no orbital, as between the atoms. Most metals' empty p shells aren't projected on, so their neighbours' counts and shares take in part of that weight.", "The d shells of La and Sc are wide enough to take in part of the neighbours' states, so their weight in the filled states and at the Fermi level can be too high.", "The f shell of La is empty in the free atom, so its count is mixed in from other states, and its weight in the filled states and at the Fermi level depends much on the projection.", "These states are calculated without spin–orbit coupling, which would split Ir 5d."], "caution": "The crystal's structure or ground state is in some doubt; see the notes after the results.", "values": {"filled_shells": {"La 5d": {"electrons_per_atom": 2.3, "centre_eV": -3.12, "lower_mark_eV": -5.7, "upper_mark_eV": -0.9}, "La 4f": {"electrons_per_atom": 0.3, "centre_eV": -2.06, "lower_mark_eV": -4.4, "upper_mark_eV": -0.5}, "Sc 3d": {"electrons_per_atom": 1.7, "centre_eV": -2.51, "lower_mark_eV": -5.2, "upper_mark_eV": -0.5}, "Ir 5d": {"electrons_per_atom": 7.9, "centre_eV": -2.83, "lower_mark_eV": -5.1, "upper_mark_eV": -0.7}}, "states_at_the_fermi_level_per_eV_per_atom": 0.4, "mean_states_per_eV_per_atom_in_ranges_from_the_fermi_level": {"−1.5 to 0 eV": 1.13, "−0.3 to 0 eV": 1.0, "0 to 0.3 eV": 0.49, "0 to 1.5 eV": 0.65}, "shares_at_the_fermi_level_percent": {"Ir 5d": 68, "La 5d": 17, "Sc 3d": 5, "La 4f": 2, "the rest": 8}, "states_at_the_fermi_level_per_eV_per_atom_of_its_element": {"La 5d": 0.27, "La 4f": 0.027, "Sc 3d": 0.24, "Ir 5d": 0.41}}, "structure": {"cell": {"a": 5.393, "c": 26.421}, "sites": [["La", "3a", 0, 0, 0], ["La", "3a", 0, 0, 0.1258], ["La", "3a", 0, 0, 0.5024], ["Sc", "3a", 0, 0, 0.6274], ["Ir", "3a", 0, 0, 0.3129], ["Ir", "3a", 0, 0, 0.8132], ["Ir", "9b", 0.1659, 0.8341, 0.8989], ["Ir", "9b", 0.1679, 0.8321, 0.3944]], "relaxed_in": "r²SCAN", "starting_structure": "a calculated one from the Alexandria database"}, "ground_state": {"method": "r²SCAN", "program": "our DFT code", "energy_above_hull_meV_per_atom": 47, "magnetic_order": "none"}, "notes_on_the_results": {"notes": ["Within 1.5 eV of the Fermi level the density of states, per eV and atom and averaged over about 0.1 eV, is highest (1.95) at −1.05 eV. It stays above half of that from −1.38 to −0.73 eV. Within 1.5 eV of the Fermi level it is lowest (0.39) at +0.05 eV.", "The remaining notes are on the crystal's structure and ground state.", "Spin–orbit coupling takes the ground state's density of states at the Fermi level from 0.40 to 0.62 per eV per atom. So large a change may come from a sharp peak, and is then unreliable."]}, "run_times": {"this_property": ["Our DFT code, r²SCAN single point with density of states (12 atoms, 8×8×8 k-mesh, 14×14×14 k-mesh for the density of states): 76 s on 16 vCPUs (AMD EPYC)."]}}